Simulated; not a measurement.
{"material": "amorphous SiO₂/largely crystalline HfO₂ with an oxide layer of 50% U and 50% Zr", "family": "dipole layers between amorphous silica and largely crystalline hafnia", "design": {"dopant": "U", "codopant": "Zr", "share": 50}, "added_cations_1e14_per_cm2": {"U": 3.63, "Zr": 3.63}, "method": "Learned potentials made this structure. NEP89 quenched the two films, and PET-MAD relaxed them, and then, with every mass set to 25 u, melted the middle of the stack at 5000 K, held it at 3200 K for 4.5 ps, cooled it to 1400 K in 9 ps and then to 100 K, and relaxed it. r²SCAN at 500 eV (PAW, Γ point, dipole correction) then relaxed it for up to 12 steps, towards 0.12 eV/Å. Atoms tagged 0 stayed where the potentials put them, and those tagged 2 moved as one body. The undoped stacks' and crystalline oxides' values were calculated beforehand in the DFT code, with the same PAW files. A threshold shift is the vacuum step of a blank, which is the same stack with a layer of HfO₂, less this stack's.", "check_against_measurements": "This method missed its check: for six elements, differences between mean shifts were 0.32 V off, where 0.25 was allowed and predicting no change gives 0.44. That supports a large change's direction, and not its size. The other quantities are unchecked. No measured shift was compared for U. No measured shift was compared for Zr.", "limits": "There is no silicon channel, gate metal or fixed charge, and the layer was put at the interface by hand. The potentials have no explicit long-range electrostatics. PET-MAD's energies favour large dipoles more than r²SCAN's do, so it probably exaggerates differences between layers. The slab's free faces can set its gap. The melt's height is fixed by an assumed volume for each oxide, which the added thickness mostly repeats.", "note": "This is one small glass. Its step scatters from glass to glass by 0.6 to 1.2 V, depending on the layer, so only the mean of many is a prediction. A state's shares are as the DFT code divides it among the atoms, and another division would give other shares.", "zero_of_the_shifts": "The blank only adds HfO₂ to HfO₂, which should shift nothing, yet its vacuum step lies 0.26 ± 0.05 V from that of the stack with no layer, for an unknown cause. So the zero of these shifts is unsure by about that much, and those from the blank were mostly more negative than the measured ones. This layer's mean shift is negative from the blank and positive from the stack with no layer, so the calculation doesn't show which way it moves a threshold.", "threshold_shift_of_all_cells_V": {"mean": -0.184, "standard_error": 0.067, "cells": 123, "mean_from_the_stack_with_no_layer": 0.084}, "r2SCAN": {"vacuum_step_hafnia_less_silica_eV": -1.762, "slab_gap_eV": 1.749, "highest_filled_state_shares": {"O": 0.94, "Si": 0.02, "Hf": 0.01, "Zr": 0.01, "U": 0.02}, "lowest_empty_state_shares": {"O": 0.08, "Si": 0.0, "Hf": 0.0, "Zr": 0.0, "U": 0.92}, "threshold_shift_V": 0.143, "largest_force_left_eV_per_angstrom": 0.1, "dopants": {"U": {"effective_coordination_number": 4.79, "oxygen_bond_angstrom": 2.039, "share_of_its_oxygens_on_Si": 0.17, "share_of_its_oxygens_on_Hf": 0.44}, "Zr": {"effective_coordination_number": 6.15, "oxygen_bond_angstrom": 2.128, "share_of_its_oxygens_on_Si": 0.17, "share_of_its_oxygens_on_Hf": 0.62}}, "Si_O_Si_bridges": 42, "oxygens_on_one_Si": 12, "O_O_bonds": 0}, "structure_from_the_learned_potentials": {"cell_angstrom": [10.5, 10.5, 30.0], "elements": "O O O O O O Si Si O Si Si O Si Si O O O Si O O O O O Si O Si O O O O O O Si O O Si Si Si O Si O O O O Si O O O Si O O Si Si Si O Si O O O Si O Si O O O Si O O O Si O O O Hf O Hf O O Hf O O O O O Hf Hf O O O O O O Hf O Hf O O O O Hf O O O O O O Hf Hf Hf Hf O O Hf O O O Hf Hf O O O Hf O O O Hf Hf Hf O Hf O O O Hf Hf O O Hf O O O O O Hf Zr O U O O O O O U O O O O O O Zr Zr Zr O O O U O O O U O O", "tags": "0100101101011100000011111000011001011101100101010000111000100011111111112112211222121222121121121111222111121211222221222121222221211211121121111111111111111111111111111111", "positions_angstrom": [[6.141, 8.973, 7.412], [0.059, 4.434, 12.579], [9.391, 1.949, 9.172], [10.166, 5.298, 6.366], [3.097, 8.263, 11.35], [6.963, 2.756, 8.525], [8.371, 3.216, 9.284], [1.143, 0.429, 12.79], [1.742, 6.793, 5.594], [4.425, 8.606, 10.523], [8.683, 5.002, 6.972], [8.716, 0.59, 11.24], [6.964, 3.823, 11.75], [2.708, 1.391, 17.146], [5.403, 3.307, 6.567], [3.148, 7.397, 7.771], [1.824, 9.548, 8.095], [3.17, 6.574, 6.366], [3.683, 3.306, 8.544], [4.172, 9.455, 9.161], [5.386, 9.511, 11.438], [5.932, 4.69, 10.889], [0.928, 7.784, 10.007], [3.108, 3.56, 10.055], [5.197, 7.206, 10.247], [0.199, 6.823, 6.116], [8.494, 9.266, 6.688], [4.538, 7.1, 5.638], [6.724, 8.22, 5.117], [3.839, 2.442, 11.003], [9.067, 1.975, 16.373], [7.877, 6.436, 6.751], [0.592, 8.653, 8.682], [1.518, 3.489, 10.424], [10.077, 9.801, 9.165], [9.024, 0.429, 9.662], [1.489, 8.16, 11.496], [6.004, 9.199, 12.886], [7.638, 0.006, 8.926], [6.108, 6.061, 13.656], [1.919, 5.13, 15.003], [3.407, 5.007, 6.618], [8.854, 4.558, 8.546], [3.607, 5.339, 21.191], [5.357, 8.448, 6.055], [8.498, 2.026, 13.683], [4.016, 9.436, 6.397], [4.597, 2.605, 13.656], [8.147, 7.855, 5.906], [7.968, 3.675, 6.287], [6.979, 1.038, 6.579], [7.304, 10.127, 7.4], [3.515, 2.169, 12.581], [4.994, 5.644, 10.007], [6.319, 7.588, 13.006], [4.506, 4.257, 7.533], [0.11, 7.644, 7.518], [5.345, 5.358, 8.447], [6.658, 2.229, 11.976], [3.329, 9.028, 7.846], [9.567, 7.525, 5.138], [6.842, 2.643, 6.915], [8.293, 3.695, 10.828], [3.415, 7.357, 17.287], [1.81, 9.95, 19.248], [7.812, 1.155, 12.477], [3.498, 5.121, 10.346], [0.923, 9.64, 11.846], [7.099, 4.757, 13.113], [0.992, 3.295, 11.974], [2.762, 0.748, 12.82], [0.479, 1.766, 12.112], [10.417, 3.654, 24.881], [3.581, 8.992, 18.63], [8.846, 0.09, 19.225], [10.415, 10.344, 23.356], [5.165, 9.226, 23.069], [3.219, 2.461, 16.057], [5.18, 6.771, 20.665], [5.164, 6.504, 22.869], [5.166, 3.974, 23.059], [6.913, 3.654, 24.879], [1.64, 4.876, 19.708], [8.665, 9.229, 23.063], [4.966, 1.267, 20.801], [6.915, 5.092, 23.35], [10.418, 6.46, 24.821], [10.413, 1.21, 24.833], [9.231, 4.733, 15.048], [1.664, 9.224, 23.064], [3.388, 0.044, 21.34], [3.321, 7.759, 20.35], [1.664, 7.752, 24.453], [4.972, 10.274, 19.491], [0.325, 5.85, 13.946], [8.666, 3.979, 23.067], [9.251, 7.393, 14.086], [1.111, 7.095, 12.639], [10.465, 7.838, 20.93], [3.678, 4.033, 14.807], [5.173, 1.253, 22.872], [8.665, 6.506, 22.867], [3.412, 8.9, 24.883], [8.553, 8.158, 19.32], [5.474, 7.942, 18.866], [6.736, 6.267, 15.154], [8.596, 6.798, 20.795], [1.665, 2.505, 24.458], [8.96, 1.308, 20.745], [5.164, 7.753, 24.456], [6.688, 10.499, 17.635], [5.476, 2.881, 19.659], [10.417, 5.09, 23.35], [3.416, 6.457, 24.825], [1.67, 6.501, 22.867], [10.413, 8.901, 24.88], [3.415, 10.338, 23.355], [10.387, 9.088, 19.211], [6.914, 6.46, 24.824], [6.915, 8.902, 24.882], [8.666, 1.259, 22.872], [1.825, 1.097, 20.57], [1.667, 3.972, 23.063], [8.363, 2.984, 19.84], [3.416, 3.651, 24.88], [3.416, 5.09, 23.35], [8.664, 7.756, 24.452], [5.167, 2.506, 24.454], [3.418, 1.209, 24.824], [6.957, 4.256, 19.188], [1.661, 1.252, 22.875], [2.361, 3.342, 12.928], [6.962, 0.408, 21.1], [6.915, 10.344, 23.357], [10.192, 4.171, 19.515], [0.034, 0.022, 21.192], [10.25, 5.323, 21.242], [8.666, 2.506, 24.458], [1.07, 7.299, 18.756], [0.239, 2.408, 20.36], [6.92, 1.212, 24.832], [2.928, 4.606, 17.688], [8.095, 9.621, 15.502], [1.618, 6.638, 20.719], [6.958, 9.446, 19.486], [8.624, 5.484, 19.247], [1.61, 5.887, 17.166], [0.155, 4.51, 17.592], [6.432, 1.836, 15.563], [3.293, 2.548, 21.042], [7.581, 7.11, 17.334], [5.616, 8.473, 16.208], [8.522, 7.568, 15.808], [10.054, 9.103, 17.159], [3.703, 0.034, 17.109], [2.733, 1.998, 18.714], [7.258, 4.08, 17.196], [6.839, 5.359, 21.117], [0.462, 0.129, 14.216], [3.571, 3.937, 19.578], [10.06, 0.254, 15.98], [5.389, 6.555, 17.029], [5.2, 5.432, 18.99], [1.177, 0.939, 16.874], [4.619, 5.516, 13.602], [5.902, 10.372, 15.885], [6.799, 7.989, 21.079], [4.787, 4.936, 16.158], [0.273, 6.801, 16.008], [7.94, 3.299, 15.383], [7.242, 10.242, 13.052], [5.052, 9.771, 14.086]]}, "structure_after_r2SCAN": {"cell_angstrom": [10.5, 10.5, 30.0], "elements": "O O O O O O Si Si O Si Si O Si Si O O O Si O O O O O Si O Si O O O O O O Si O O Si Si Si O Si O O O O Si O O O Si O O Si Si Si O Si O O O Si O Si O O O Si O O O Si O O O Hf O Hf O O Hf O O O O O Hf Hf O O O O O O Hf O Hf O O O O Hf O O O O O O Hf Hf Hf Hf O O Hf O O O Hf Hf O O O Hf O O O Hf Hf Hf O Hf O O O Hf Hf O O Hf O O O O O Hf Zr O U O O O O O U O O O O O O Zr Zr Zr O O O U O O O U O O", "tags": "0100101101011100000011111000011001011101100101010000111000100011111111112112211222121222121121121111222111121211222221222121222221211211121121111111111111111111111111111111", "positions_angstrom": [[6.141, 8.973, 7.412], [0.156, 4.263, 12.637], [9.391, 1.949, 9.172], [10.166, 5.298, 6.366], [3.188, 8.204, 11.321], [6.963, 2.756, 8.525], [8.376, 3.215, 9.272], [1.331, 0.313, 12.797], [1.742, 6.793, 5.594], [4.5, 8.597, 10.5], [8.683, 5.002, 6.972], [8.743, 0.542, 11.232], [7.034, 3.822, 11.743], [3.048, 1.122, 17.106], [5.403, 3.307, 6.567], [3.148, 7.397, 7.771], [1.824, 9.548, 8.095], [3.17, 6.574, 6.366], [3.683, 3.306, 8.544], [4.172, 9.455, 9.161], [5.447, 9.487, 11.459], [5.99, 4.71, 10.917], [0.964, 7.763, 9.996], [3.168, 3.535, 10.069], [5.275, 7.207, 10.206], [0.199, 6.823, 6.116], [8.494, 9.266, 6.688], [4.538, 7.1, 5.638], [6.724, 8.22, 5.117], [3.949, 2.427, 10.99], [9.348, 1.784, 16.232], [7.877, 6.436, 6.751], [0.592, 8.653, 8.682], [1.586, 3.408, 10.445], [10.077, 9.801, 9.165], [9.03, 0.425, 9.646], [1.594, 8.042, 11.475], [6.116, 9.116, 12.873], [7.638, 0.006, 8.926], [6.297, 6.063, 13.653], [2.321, 4.972, 15.033], [3.407, 5.007, 6.618], [8.854, 4.558, 8.546], [4.131, 5.039, 21.099], [5.357, 8.448, 6.055], [8.598, 2.007, 13.625], [4.016, 9.436, 6.397], [4.773, 2.552, 13.595], [8.147, 7.855, 5.906], [7.968, 3.675, 6.287], [6.979, 1.038, 6.579], [7.304, 10.127, 7.4], [3.64, 2.118, 12.56], [5.039, 5.639, 10.013], [6.494, 7.516, 12.874], [4.506, 4.257, 7.533], [0.11, 7.644, 7.518], [5.345, 5.358, 8.447], [6.729, 2.221, 11.947], [3.329, 9.028, 7.846], [9.567, 7.525, 5.138], [6.842, 2.643, 6.915], [8.349, 3.701, 10.816], [3.882, 7.001, 17.238], [2.362, 9.655, 19.196], [7.858, 1.136, 12.452], [3.554, 5.097, 10.386], [1.024, 9.49, 11.936], [7.214, 4.738, 13.11], [1.096, 3.149, 11.989], [2.943, 0.658, 12.78], [0.606, 1.608, 12.11], [10.986, 3.359, 24.81], [4.133, 8.712, 18.529], [9.394, -0.169, 19.12], [10.984, 10.049, 23.284], [5.735, 8.931, 22.997], [3.504, 2.156, 15.975], [5.702, 6.482, 20.605], [5.734, 6.209, 22.798], [5.735, 3.679, 22.988], [7.482, 3.36, 24.807], [2.228, 4.67, 19.478], [9.234, 8.934, 22.991], [5.527, 0.974, 20.732], [7.484, 4.798, 23.278], [10.987, 6.165, 24.749], [10.982, 0.916, 24.761], [9.383, 4.64, 15.065], [2.233, 8.929, 22.992], [3.951, -0.232, 21.27], [3.859, 7.487, 20.286], [2.234, 7.457, 24.381], [5.509, 9.988, 19.405], [0.653, 5.654, 13.939], [9.235, 3.684, 22.995], [9.646, 7.196, 14.084], [1.337, 6.888, 12.578], [11.021, 7.565, 20.856], [4.116, 3.842, 14.974], [5.742, 0.958, 22.8], [9.234, 6.211, 22.795], [3.981, 8.605, 24.812], [9.106, 7.878, 19.246], [5.98, 7.618, 18.837], [7.014, 6.408, 15.099], [9.157, 6.535, 20.73], [2.234, 2.21, 24.386], [9.511, 1.005, 20.676], [5.734, 7.458, 24.384], [7.207, 10.286, 17.576], [6.021, 2.584, 19.584], [10.986, 4.796, 23.278], [3.985, 6.162, 24.753], [2.239, 6.206, 22.795], [10.983, 8.606, 24.808], [3.984, 10.043, 23.283], [10.926, 8.822, 19.142], [7.484, 6.166, 24.752], [7.485, 8.607, 24.81], [9.235, 0.964, 22.8], [2.376, 0.806, 20.514], [2.236, 3.677, 22.991], [8.923, 2.708, 19.84], [3.986, 3.356, 24.808], [3.985, 4.795, 23.278], [9.234, 7.461, 24.38], [5.736, 2.212, 24.382], [3.987, 0.914, 24.753], [7.503, 3.972, 19.228], [2.23, 0.957, 22.803], [2.458, 3.22, 12.932], [7.522, 0.1, 21.009], [7.485, 10.049, 23.285], [10.743, 3.863, 19.469], [0.582, -0.276, 21.111], [10.896, 5.028, 21.163], [9.235, 2.211, 24.387], [1.595, 7.053, 18.672], [0.792, 2.118, 20.32], [7.489, 0.917, 24.76], [3.6, 4.371, 17.402], [8.42, 9.289, 15.445], [2.178, 6.36, 20.651], [7.494, 9.147, 19.394], [9.204, 5.198, 19.225], [2.063, 5.597, 17.138], [0.709, 4.137, 17.532], [6.659, 1.62, 15.577], [3.86, 2.269, 20.928], [7.934, 6.744, 17.336], [5.856, 8.337, 16.445], [8.959, 7.304, 15.84], [10.416, 8.795, 17.077], [4.084, -0.197, 17.089], [3.17, 1.786, 18.638], [7.881, 3.788, 17.284], [7.386, 5.074, 21.064], [0.723, 0.049, 14.269], [4.108, 3.638, 19.437], [10.361, 0.061, 16.022], [5.832, 6.23, 16.968], [5.73, 5.121, 18.92], [1.5, 0.655, 16.957], [4.8, 5.559, 13.837], [6.255, 10.142, 15.9], [7.349, 7.698, 20.994], [5.726, 4.394, 16.015], [0.576, 6.459, 16.035], [8.12, 3.148, 15.382], [7.282, 10.249, 13.103], [5.233, 9.485, 14.197]]}, "run_times": ["melt and quench of 2 cells with the learned potential PET-MAD, 64 runs (172 atoms): 4,223 to 6,069 s each on 4 vCPUs (AMD EPYC).", "r²SCAN relaxation, 127 runs (172 atoms): 439 to 5,403 s each on 16 vCPUs (AMD EPYC, Intel Xeon).", "HSE06 single point, 4 runs (172 atoms): 706 to 1,193 s each on 16 vCPUs (AMD EPYC, Intel Xeon)."]}